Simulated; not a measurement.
{"conductor": "Hf (hcp)", "boundary": "(31-42) twin boundary", "disorientation_deg": 43, "series": ["The resistance of grain boundaries in Hf (hcp): twins by 180° about the boundary's normal", "The resistance of the (31-42) twin boundary in hcp conductors"], "method": "Landauer transmission at zero bias between two semi-infinite perfect crystals, from plane-wave PAW DFT in our DFT code, in r²SCAN, PBEsol, LAK (the meta-GGA of Lebeda, Aschebrock and Kümmel) and PBEsol+SOC (with spin–orbit coupling), all on one structure. The junction's potential comes from a slab of 297 atoms, with about 15 Å or more of each crystal, k-points that span 38 Å or more, a Gaussian smearing of 0.1 eV and no search for lower electronic states. Each crystal's potential comes from a bulk run of its own. The plane waves fade out smoothly around 330 eV in r²SCAN, 300 eV in PBEsol, 570 eV in LAK and 300 eV in PBEsol+SOC. The conductance per area, G, is averaged over the electrons' energies at 300 K, with the atoms at rest, and is summed over 278 inequivalent k-points in r²SCAN, which the program refined. With G₁ and G₂ the perfect crystals' ballistic conductances, the specific resistance is 1/G − (1/G₁ + 1/G₂)/2, a formula that takes the arriving electrons' directions to be randomised. 1 fΩ m² is 10⁻¹⁵ Ω m². In r²SCAN, PBEsol, LAK and PBEsol+SOC we left out the program's second self-consistent run, at 300 K and on refined k-points.", "structure_found_by": "The clean boundary is flat, ordered and at 0 K. 2,907 trials on interatomic potentials, ranked by the learned potential PET-MAD, proposed its forms. r²SCAN relaxed the best in a periodic bicrystal, whose boundaries are about 13 Å apart, and this is the lowest that ended soundly, or the simplest that ties with it. It was then set between two perfect crystals at r²SCAN's lattice, which were held at the offset of that bicrystal's grains, and r²SCAN relaxed the 25 Å between them again, in a slab with about 7 Å or more of each.", "tests": "On 15 ordered grain boundaries in 11 conductors, 25 Å of each crystal in the slab changed the resistance by at most 0.5%. Relaxing a region about 10 Å thicker around each of those boundaries changed its resistance by at most 2%. As a second code, SIESTA with TBtrans repeated 200 of our smaller ordered boundaries in PBEsol, on the same structures and by the same formula. Of those, 95 had a guest, and 183 were drawn at random. It gave no result on 2 more. Our DFT code's whole resistance differed from SIESTA's by a median 1.3%, and by at most 20%.", "lab_check": "This method missed its lab check. As a share of what measured polycrystals show for each boundary crossed, which is itself uncertain by up to twofold, the median resistance of clean coincidence boundaries was about 90% in Al, 20% in Cu and 20% in Ni. Against less certain measurements it was about 50% in Au and 80% in Mo. Aluminium's coherent twin resisted 9 times as much as in its one measurement, in each of two programs. Earlier studies by this method missed too, as real boundaries in bulk metals resisted more than the calculated ones.", "doubts": ["Some of these results are doubtful; see the notes after them."], "results": {"r²SCAN": {"specific_resistance_fOhm_m2": 3.09, "conductance_per_fOhm_m2": 0.1988, "perfect_crystal's_ballistic_conductance_per_fOhm_m2": 0.515, "percent_of_channels_reflected": 61.4, "program's_estimate_of_the_k_sum's_error_in_the_conductance_percent": 0.7}, "PBEsol": {"specific_resistance_fOhm_m2": 2.81, "conductance_per_fOhm_m2": 0.2123, "perfect_crystal's_ballistic_conductance_per_fOhm_m2": 0.527, "percent_of_channels_reflected": 59.7, "program's_estimate_of_the_k_sum's_error_in_the_conductance_percent": 0.7}, "LAK": {"specific_resistance_fOhm_m2": 3.32, "conductance_per_fOhm_m2": 0.1891, "perfect_crystal's_ballistic_conductance_per_fOhm_m2": 0.508, "percent_of_channels_reflected": 62.8, "program's_estimate_of_the_k_sum's_error_in_the_conductance_percent": 0.7}, "PBEsol+SOC": {"specific_resistance_fOhm_m2": 2.82, "conductance_per_fOhm_m2": 0.209, "perfect_crystal's_ballistic_conductance_per_fOhm_m2": 0.509, "percent_of_channels_reflected": 59.0, "program's_estimate_of_the_k_sum's_error_in_the_conductance_percent": 0.8}}, "range_across_methods_as_percent_of_their_mean": 16.8, "resistivity_that_one_such_boundary_across_a_line_every_10_nm_would_add_uOhm_cm": {"r²SCAN": 30.9, "PBEsol": 28.1, "LAK": 33.2, "PBEsol+SOC": 28.2}, "copper_calculated_likewise": {"boundary": "Σ5 (210)[001] symmetric tilt boundary", "specific_resistance_fOhm_m2": {"r²SCAN": 0.142, "PBEsol": 0.14, "LAK": 0.146}, "this_boundary's_over_that": {"r²SCAN": 22, "PBEsol": 20, "LAK": 23}}, "the_boundary": {"about": "In r²SCAN, for the clean boundary in the periodic bicrystal. A bond joins atoms within 3.84 Å. An atom is disturbed if its neighbours lie, as a root mean square, over a tenth of the shortest bond from their places in either grain. The grains are distorted even in their middles, so the bicrystal's two boundaries interact. ", "lattice_constants_A": [3.198, 3.198, 5.047], "energy_J_m2": 0.923, "excess_volume_A3_per_A2": 0.17, "repeat's_area_A2": 121.7, "the_boundary's_plane_is": "no mirror or glide plane", "disturbed_atoms_per_nm2": 31.2, "net_bonds_missing_per_nm2": 9.0, "shortest_distances_A": {"bicrystal": {"Hf–Hf": 2.77}, "bulk": {"Hf–Hf": 3.13}}}, "its_electrons": {"method": "r²SCAN", "percent_reflected_at_0.15_eV_below_the_Fermi_level_at_it_and_0.15_eV_above": [58, 62, 63]}, "structure": {"repeat_in_the_plane_A": [[14.9878, 0.0, 0.0], [-0.6971, 8.1181, 0.0]], "lower_crystal": {"fills_the_heights_below_A": 0.541, "vectors_A": [[7.4939, 0.0, 0.0], [-0.6971, 8.1181, 0.0], [-2.0477, 2.3446, 0.7349]], "atoms_A": [["Hf", -1.518, 0.734, 6.911], ["Hf", 1.546, 1.305, 6.666]]}, "atoms_between_A": [["Hf", 0.848, 6.898, 0.775], ["Hf", 8.337, 6.904, 0.787], ["Hf", 12.764, 6.329, 1.029], ["Hf", 5.269, 6.329, 1.026], ["Hf", 14.485, 1.12, 1.514], ["Hf", 6.987, 1.123, 1.526], ["Hf", 11.416, 0.559, 1.764], ["Hf", 3.922, 0.548, 1.759], ["Hf", 12.426, 3.467, 2.258], ["Hf", 4.952, 3.469, 2.254], ["Hf", 9.361, 2.903, 2.505], ["Hf", 1.881, 2.89, 2.502], ["Hf", 10.381, 5.82, 2.998], ["Hf", 2.899, 5.808, 3.003], ["Hf", 7.321, 5.252, 3.24], ["Hf", -0.175, 5.241, 3.216], ["Hf", 9.041, 0.047, 3.748], ["Hf", 1.538, 0.028, 3.72], ["Hf", 5.284, 7.577, 3.98], ["Hf", 12.749, 7.59, 3.973], ["Hf", 6.994, 2.393, 4.494], ["Hf", 14.483, 2.395, 4.448], ["Hf", 3.942, 1.811, 4.663], ["Hf", 11.406, 1.826, 4.711], ["Hf", 4.944, 4.719, 5.219], ["Hf", 12.436, 4.732, 5.197], ["Hf", 1.869, 4.155, 5.451], ["Hf", 9.369, 4.172, 5.452], ["Hf", 2.893, 7.074, 5.951], ["Hf", 10.371, 7.102, 5.972], ["Hf", -0.167, 6.475, 6.153], ["Hf", 7.305, 6.487, 6.179], ["Hf", 1.603, 1.274, 6.605], ["Hf", 9.043, 1.315, 6.699], ["Hf", 13.494, 0.757, 6.877], ["Hf", 5.95, 0.723, 6.93], ["Hf", 14.431, 3.634, 7.43], ["Hf", 7.01, 3.607, 7.473], ["Hf", 3.981, 3.01, 7.632], ["Hf", 11.383, 3.078, 7.632], ["Hf", 12.42, 6.032, 8.079], ["Hf", 4.942, 6.003, 8.148], ["Hf", 1.893, 5.351, 8.317], ["Hf", 9.369, 5.448, 8.402], ["Hf", -0.265, 7.788, 8.947], ["Hf", 11.164, 0.226, 8.978], ["Hf", 7.325, 7.795, 9.064], ["Hf", 3.546, 0.059, 9.098], ["Hf", 1.557, 2.452, 9.416], ["Hf", 9.075, 2.685, 9.751], ["Hf", 5.982, 1.881, 9.933], ["Hf", 13.583, 2.003, 10.03], ["Hf", -0.437, 5.05, 10.305], ["Hf", 6.948, 4.928, 10.298], ["Hf", 11.613, 4.265, 10.377], ["Hf", 3.834, 4.314, 10.397], ["Hf", 9.251, 6.622, 11.322], ["Hf", 4.984, 7.036, 11.408], ["Hf", 12.348, 6.905, 11.626], ["Hf", 0.634, 0.587, 11.675], ["Hf", 1.992, 6.451, 11.752], ["Hf", 8.005, 0.799, 11.788], ["Hf", 11.187, 1.372, 11.888], ["Hf", 3.643, 1.425, 11.902], ["Hf", 1.353, 3.513, 12.262], ["Hf", 10.037, 4.078, 12.698], ["Hf", 13.344, 3.892, 12.773], ["Hf", 6.955, 3.576, 12.954], ["Hf", 4.063, 4.314, 13.172], ["Hf", 13.593, 1.01, 13.767], ["Hf", 5.973, 0.899, 13.862], ["Hf", 7.262, 6.649, 13.909], ["Hf", -0.312, 6.64, 14.059], ["Hf", 1.576, 1.511, 14.221], ["Hf", 8.908, 1.747, 14.228], ["Hf", 10.378, 7.44, 14.347], ["Hf", 2.857, 7.406, 14.635], ["Hf", 1.921, 4.652, 15.181], ["Hf", 9.219, 4.741, 15.311], ["Hf", 12.334, 5.241, 15.371], ["Hf", 4.977, 5.393, 15.608], ["Hf", 11.428, 2.234, 15.655], ["Hf", 3.942, 2.336, 15.758], ["Hf", 14.415, 2.998, 15.997], ["Hf", 6.846, 2.98, 16.095], ["Hf", 13.448, 0.008, 16.556], ["Hf", 9.062, 0.32, 16.696], ["Hf", 5.925, 0.068, 16.699], ["Hf", 1.554, 0.45, 16.844], ["Hf", -0.208, 5.728, 17.276], ["Hf", 7.336, 5.682, 17.453], ["Hf", 10.382, 6.303, 17.59], ["Hf", 2.861, 6.32, 17.652], ["Hf", 9.353, 3.28, 17.976], ["Hf", 1.824, 3.371, 18.005], ["Hf", 12.385, 3.914, 18.214], ["Hf", 4.887, 3.923, 18.333], ["Hf", 11.405, 1.043, 18.745], ["Hf", 3.892, 1.062, 18.822], ["Hf", 14.46, 1.617, 19.017], ["Hf", 6.981, 1.633, 19.083], ["Hf", 12.741, 6.79, 19.491], ["Hf", 5.251, 6.804, 19.539], ["Hf", 0.801, 7.381, 19.762], ["Hf", 8.318, 7.42, 19.759], ["Hf", -0.206, 4.467, 20.223], ["Hf", 7.304, 4.479, 20.277], ["Hf", 2.861, 5.028, 20.514], ["Hf", 10.367, 5.02, 20.449], ["Hf", 1.839, 2.125, 20.977], ["Hf", 9.359, 2.129, 20.997], ["Hf", 4.917, 2.702, 21.26], ["Hf", 12.412, 2.701, 21.21], ["Hf", 3.191, 7.894, 21.721], ["Hf", 10.704, 7.885, 21.695], ["Hf", 6.965, 0.346, 21.973], ["Hf", 14.449, 0.35, 21.95], ["Hf", 5.25, 5.557, 22.473], ["Hf", 12.739, 5.561, 22.442], ["Hf", 8.327, 6.124, 22.702], ["Hf", 0.812, 6.119, 22.7], ["Hf", 7.3, 3.201, 23.196], ["Hf", -0.206, 3.207, 23.181], ["Hf", 10.365, 3.782, 23.424], ["Hf", 2.86, 3.77, 23.438], ["Hf", 9.349, 0.864, 23.923], ["Hf", 1.844, 0.862, 23.922], ["Hf", 12.408, 1.429, 24.163], ["Hf", 4.914, 1.425, 24.181], ["Hf", 10.693, 6.638, 24.664], ["Hf", 3.194, 6.633, 24.663], ["Hf", 13.756, 7.207, 24.907], ["Hf", 6.268, 7.21, 24.914]], "upper_crystal": {"fills_the_heights_above_A": 25.149, "vectors_A": [[-7.4939, 0.0, 0.0], [0.6971, -8.1181, 0.0], [2.0477, -2.3446, 0.7349]], "atoms_A": [["Hf", 15.809, 7.384, 19.759], ["Hf", 12.744, 6.813, 19.514]]}}, "notes_on_the_results": {"doubts": ["The bicrystal in which it was searched was distorted even in its grains' middles, so thicker grains may have another form."]}, "run_times": ["r²SCAN relaxation between two leads, in our DFT code (209 atoms): 2,056 s on 32 vCPUs (AMD EPYC 9755).", "r²SCAN transmission in our DFT code (297 atoms): 872 s on one H100.", "PBEsol transmission in our DFT code (297 atoms): 730 s on one H100.", "LAK transmission in our DFT code (297 atoms): 3,207 s on one H100.", "transmission in our DFT code, with no result as it ran out of memory: 325 s on one H100.", "PBEsol+SOC transmission in our DFT code, in which at least one calculation stopped for want of memory: 1,473 s on 32 vCPUs (AMD EPYC).", "PBEsol+SOC transmission in our DFT code (297 atoms): 11,116 s on one H100."]}